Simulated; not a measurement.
{"formula": "TiNi", "space_group": "Cmcm", "property": "core-level shift in X-ray photoemission", "of": {"line": "Ni 2p", "reference": "NiAl, in space group 221"}, "method": {"name": "r²SCAN without spin–orbit coupling, with a core electron lifted to the Fermi level on one atom in a supercell of 48 atoms, and the valence electrons relaxed (ΔSCF). Our own script subtracts the reference crystal's result", "program": "VASP 6.6.1", "known_error": "In our tests on 43 lines of metals it missed the measured shifts by 0.3 eV on average, and Pd's and Pt's in intermetallics were about 0.6 too high."}, "notes": ["A positive shift is a higher binding energy than the reference's. The initial-state part is from the level's depth in the ground state, and the screening part is positive where the hole is screened less well than in the reference. Satellites, vibrations and surfaces are left out.", "The level's depth is from the crystal's own cell, and the screening part from two runs of the supercell with the same settings, with the hole and without. There the hole's atom is a species of its own, and the others may have softer PAW files.", "The reference was calculated at its measured structure."], "structure": {"cell": {"a": 2.903, "b": 9.371, "c": 3.976}, "sites": [["Ti", "4c", 0, 0.1422, 0.25], ["Ni", "4c", 0, 0.4147, 0.25]], "relaxed_in": "r²SCAN", "starting_structure": "a measured one from the Crystallography Open Database"}, "values": {"binding_energy_from_the_fermi_level_eV": 853.04, "binding_energy_shift_eV": 0.24, "initial_state_part_eV": 0.46, "screening_part_eV": -0.22, "counted_from": "the Fermi level", "reference_counted_from": "the Fermi level"}, "ground_state": {"method": "r²SCAN", "program": "our DFT code", "energy_above_hull_meV_per_atom": 0, "magnetic_order": "none"}, "notes_on_the_results": {"notes": ["The remaining notes are on the crystal's structure and ground state.", "The crystal's relaxation began in space group P2_1/m with 4 atoms in the primitive cell, and ended within 0.03 Å of the higher symmetry of space group Cmcm."]}, "run_times": {"this_property": ["VASP, r²SCAN ground state with its core levels, 2 runs: 33 s (2 atoms, 8,788 k-points) and 4.5 min (4 atoms, 3,864 k-points) on 16 vCPUs (Intel Xeon).", "VASP, r²SCAN ΔSCF core-level binding energy from a ground state and a core-hole run, 2 runs: 3.7 min (32 atoms, 4×4×4 k-mesh) and 25 min (48 atoms, 36 k-points) on 16 vCPUs.", "Together these used 9.1 vCPU-hours.", "Its runs, timed or not, include those on its reference."]}}